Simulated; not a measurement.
{"title": "Ligand's removal by adsorbed hydrogen, on bare Ir(111): first HBr dissociates at a bond to H; and in this step the two parts join again and leave", "sort": "ligand's removal by adsorbed hydrogen", "process": "Steps of this sort occur in the reducing step of a metal's deposition. These molecules and this surface are one of many combinations that were calculated for comparison, and need not be a working process.", "equation": "Br* + H* → HBr", "notation": "A star marks what is bound to the surface.", "surface": "bare Ir(111), carrying the product of HBr → Br* + H*", "molecules": ["HBr, hydrogen bromide"], "series": [{"series": "on several surfaces: first HBr dissociates at a bond to H; and in this step the two parts join again and leave", "what_changes": "the surface", "here": "bare Ir(111)"}, {"series": "on bare Ir(111): first HL dissociates at a bond to H; and in this step the two parts join again and leave", "what_changes": "the ligand L", "here": "Br"}], "method": {"slab": "The slab was cut from the bulk crystal, with 4 atomic layers. The lowest 2 are held at the bulk's places. The cell has r²SCAN+rVV10's own lattice constants. For this record DFT relaxed all but the 32 held atoms of the slab's 66 (Ir₆₄HBr), in a periodic cell of 10.84 by 10.84 Å at 120° (1.02 nm²) that is 22.5 Å high.", "dft": "Plane-wave PAW DFT in our DFT code, with a cutoff of 570 eV (around which the plane waves fade out), a 3×3 mesh of k-points shifted from Γ by 0.5 and 0.5 of a step, Gaussian smearing of 0.2 eV and a dipole correction. Each gas is one molecule in a box, at the same cutoff. Structures were converged on r²SCAN+rVV10's own forces, to 0.03 eV/Å unless a doubt says otherwise, by our optimiser, in which a learned potential only chooses the next point. Each energy is then a single point with a search for lower electronic states, magnetic ones included. The values in rev-vdW-DF2 and RPBE are such single points on r²SCAN+rVV10's structures, and not those methods' own minima or saddles. RPBE has no dispersion term, so can put a state that dispersion binds, as it does a large adsorbed molecule, far too high.", "search": "Paths were searched with the potential PET-MAD (PET-MAD-S 1.6, learned from r²SCAN without spin), with D3(BJ) added. From 1 choice of reacting atoms it relaxed 189 poses with the bonds half made, tried to climb from 3 of them to saddles, and drove the bonds from 20 other starts, and found 20 paths, repeats included. A second learned potential made 116 further searches for saddles. The path that is given began as the second potential's proposal. 4 of the lowest paths were then tried in DFT. The record gives one that runs downhill from the gas if there is one, and otherwise the lowest, preferring those without side reactions. Each saddle has a negative curvature in DFT, and was followed down on both sides. A lower path, or another reaction altogether, may exist.", "zero_point_terms": "They are harmonic, from the vibrations of 6 atoms at and around the reacting bonds, with all the others held. Each is for r²SCAN+rVV10's own states, and needn't suit a method whose value is between others.", "warnings": "The optimiser's points go through the program's interface for dynamics, which can warn of a trajectory's energy whenever the search jumps to an unrelated structure. A real change of electronic state at a given structure shows against its single point, and is then listed as a doubt."}, "known_errors": ["Too few measurements were found to check this sort of step. Against the barrier to H₂'s desorption from Cu(111), derived from experiments, r²SCAN+rVV10 was 0.10 eV too high (11% of its size). On the same structures the error was 0.01 eV (1%) in rev-vdW-DF2, 0.01 eV (1%) in RPBE.", "In 97 random steps of this kind, searched with one potential, a second search with twice the tries found a path more than 0.1 eV lower, or one with no barrier, in 16, where barriers averaged 0.9 eV. Three slower ones hadn't ended, and neither search can find a mechanism that wasn't among its routes.", "On our structures, mostly of non-metals, VASP's single points repeated 133 of r²SCAN+rVV10's barriers to 0.008 eV on average (1% of their mean size), and 159 reaction energies to 0.012 eV (1%). A finer k-mesh moved such values by under 0.01 eV on average (under 1%), and by 0.17 eV at most.", "Energies are electronic ones, extrapolated to no smearing, with no zero-point, thermal or entropy terms and no spin–orbit coupling. They hold for this slab and coverage, and the slab's size wasn't varied for this case."], "reacting_bonds": {"site_and_mechanism": "from neighbouring sites", "bonds_to_form": ["H66–Br65"], "bonds_free_to_break_or_stay": ["H66–Ir52", "Br65–Ir51", "Br65–Ir62", "Br65–Ir63"]}, "outcome": "One saddle was found on the path. The path's largest rise is from the surface before the step to the products apart.", "values": [{"quantity": "barrier", "definition": "The energy of the saddle less that of the surface before the step. The path itself starts 0.16 eV above the latter, and no barrier between those two was calculated.", "eV": {"r²SCAN+rVV10": 1.57, "rev-vdW-DF2": 1.37, "RPBE": 1.21}, "agreement": "The slab's 2 methods with dispersion span 0.20 eV, or 13% of r²SCAN+rVV10's value.", "zero_point_term_to_add_eV": {"r²SCAN+rVV10": -0.06}}, {"quantity": "reverse barrier", "definition": "The energy of the saddle less that of the path's end.", "eV": {"r²SCAN+rVV10": 0.02, "rev-vdW-DF2": 0.01, "RPBE": 0.03}, "agreement": "The slab's 2 methods with dispersion span 0.01 eV.", "zero_point_term_to_add_eV": {"r²SCAN+rVV10": -0.03}}, {"quantity": "largest rise", "definition": "Each method's own largest rise from one state to a later one, between the reactants and the products, among the states that it calculated. In r²SCAN+rVV10 it's from the surface before the step to the products apart.", "eV": {"r²SCAN+rVV10": 2.02, "rev-vdW-DF2": 1.71, "RPBE": 1.21}, "agreement": "The slab's 2 methods with dispersion span 0.31 eV, or 15% of r²SCAN+rVV10's value.", "zero_point_term_to_add_eV": {"r²SCAN+rVV10": -0.05}}, {"quantity": "reaction energy", "definition": "The energy of the products apart less that of the surface before the step. It's negative where the step releases energy. The surface after was relaxed from this path's end, and may not be in its lowest form.", "eV": {"r²SCAN+rVV10": 2.02, "rev-vdW-DF2": 1.71, "RPBE": 0.98}, "agreement": "The slab's 2 methods with dispersion agree on the sign, and span 0.31 eV, or 15% of r²SCAN+rVV10's value. RPBE, without dispersion, has the same sign as r²SCAN+rVV10.", "zero_point_term_to_add_eV": {"r²SCAN+rVV10": -0.05}}, {"quantity": "reaction energy before anything leaves", "definition": "The energy of the path's end less that of the surface before the step.", "eV": {"r²SCAN+rVV10": 1.55, "rev-vdW-DF2": 1.36, "RPBE": 1.18}, "agreement": "The slab's 2 methods with dispersion agree on the sign, and span 0.19 eV, or 12% of r²SCAN+rVV10's value. RPBE, without dispersion, has the same sign as r²SCAN+rVV10.", "zero_point_term_to_add_eV": {"r²SCAN+rVV10": -0.02}}, {"quantity": "desorption energy of what leaves", "definition": "The energy of the products apart less that of the path's end. It includes the surface's relaxation afterwards, and no barrier to it was searched for.", "eV": {"r²SCAN+rVV10": 0.47, "rev-vdW-DF2": 0.34, "RPBE": -0.2}, "agreement": "The slab's 2 methods with dispersion agree on the sign, and span 0.13 eV, or 28% of r²SCAN+rVV10's value. RPBE, without dispersion, has the opposite sign to r²SCAN+rVV10.", "zero_point_term_to_add_eV": {"r²SCAN+rVV10": -0.03}}], "rate_constants": {"about": "log₁₀ of rates in s⁻¹ over one saddle at one site, by harmonic transition-state theory. Each takes its method's energies, and r²SCAN+rVV10's quantum vibrations of the atoms that the zero-point terms cover, with those under 50 cm⁻¹ raised to that. The spread is that of the methods with dispersion. It isn't the whole error, since tunnelling, other paths, anharmonic motion and the other atoms' entropy are left out. None is given where a barrier is too low for the theory, or from a molecule that the method binds by under 3kT. They haven't been checked against measurements, and aren't rates of growth or etching.", "tables": [{"of": "From the surface before the step over the saddle. The products lie above this saddle, so the whole step can be far slower.", "rates": [{"celsius": 100, "log10_per_second": {"r²SCAN+rVV10": -7.1, "rev-vdW-DF2": -4.5, "RPBE": -2.3}, "spread_in_decades": 2.6}, {"celsius": 200, "log10_per_second": {"r²SCAN+rVV10": -2.7, "rev-vdW-DF2": -0.6, "RPBE": 1.1}, "spread_in_decades": 2.1}, {"celsius": 300, "log10_per_second": {"r²SCAN+rVV10": 0.2, "rev-vdW-DF2": 1.9, "RPBE": 3.3}, "spread_in_decades": 1.7}, {"celsius": 400, "log10_per_second": {"r²SCAN+rVV10": 2.2, "rev-vdW-DF2": 3.7, "RPBE": 4.8}, "spread_in_decades": 1.5}]}]}, "notes": ["A separate search over sites and conformers found no product of this equation alone that lies more than 0.05 eV below this path's."], "states": {"about": "All of these are r²SCAN+rVV10's, unless a key names another method. An atom's number is its place in the cell, and a bonded neighbour is any atom within about 1.3 times the sum of the covalent radii, which at a saddle can be a mere contact. Energies count from the surface before the step, with any arriving gas far away. An imaginary wavenumber is from DFT's curvature along a direction that the optimiser's model gave, so its size is a lower limit. Stiff vibrations are the harmonic ones above 1300 cm⁻¹, of the atoms around the reacting bonds alone. Where a molecule has no bound empty level, its LUMO is a state of its box. A d band's centre is taken from 10 eV below the Fermi level to 5 eV above. The dipole is the whole cell's, and is positive where its positive end is on top.", "in_order": [{"state": "the surface before the step", "is": "a minimum", "energy_eV": 0.0, "lengths_Å": {"H66–Br65": 3.26, "H66–Ir52": 1.59, "Br65–Ir51": 2.61, "Br65–Ir62": 2.58, "Br65–Ir63": 2.61}, "stiff_vibrations_per_cm": [2198], "bonded_neighbours_Å": {"Ir51": "Br65 2.61, 9 Ir at 2.63 to 2.81", "Ir52": "H66 1.59, 9 Ir at 2.69 to 2.75", "Ir62": "Br65 2.58, 9 Ir at 2.64 to 2.80", "Ir63": "Br65 2.61, 9 Ir at 2.64 to 2.81", "Br65": "Ir62 2.58, Ir51 2.61, Ir63 2.61", "H66": "Ir52 1.59"}, "bader_charges_e": {"Ir51": 0.01, "Ir52": -0.01, "Ir62": 0.0, "Ir63": 0.01, "Br65": -0.21, "H66": -0.07}, "work_function_eV": 5.3, "d_band_centres_from_the_fermi_level_eV": {"Ir51": -2.56, "Ir52": -2.57, "Ir62": -2.58, "Ir63": -2.56}, "dipole_e_Å": 0.19}, {"state": "the path's start", "is": "a minimum", "energy_eV": 0.16, "lengths_Å": {"H66–Br65": 4.13, "H66–Ir52": 1.59, "Br65–Ir51": 2.61, "Br65–Ir62": 2.61, "Br65–Ir63": 3.8}, "other_bonds_since_the_reactants": "Ir50–Br65 formed"}, {"state": "the saddle", "is": "a saddle", "energy_eV": 1.57, "lengths_Å": {"H66–Br65": 1.46, "H66–Ir52": 2.58, "Br65–Ir51": 2.66, "Br65–Ir62": 3.94, "Br65–Ir63": 3.74}, "angles_deg": {"Ir52–H66–Br65": 127, "Ir51–Br65–H66": 83, "Ir62–Br65–H66": 103, "Ir63–Br65–H66": 62}, "imaginary_wavenumber_per_cm": 162, "stiff_vibrations_per_cm": [2082], "bonded_neighbours_Å": {"Ir51": "Br65 2.66, 9 Ir at 2.70 to 2.74", "Ir52": "9 Ir at 2.68 to 2.74", "Ir62": "9 Ir at 2.67 to 2.73", "Ir63": "9 Ir at 2.67 to 2.74", "Br65": "H66 1.46, Ir51 2.66", "H66": "Br65 1.46"}, "bader_charges_e": {"Ir51": 0.0, "Ir52": -0.14, "Ir62": -0.08, "Ir63": -0.08, "Br65": -0.07, "H66": 0.18}, "work_function_eV": 5.11, "dipole_e_Å": 0.3}, {"state": "the path's end", "is": "a minimum", "energy_eV": 1.55, "lengths_Å": {"H66–Br65": 1.44, "H66–Ir52": 3.2, "Br65–Ir51": 2.64, "Br65–Ir62": 3.84, "Br65–Ir63": 3.86}, "stiff_vibrations_per_cm": [2457], "bonded_neighbours_Å": {"Ir51": "Br65 2.64, 9 Ir at 2.71 to 2.73", "Ir52": "9 Ir at 2.67 to 2.73", "Ir62": "9 Ir at 2.67 to 2.73", "Ir63": "9 Ir at 2.67 to 2.73", "Br65": "H66 1.44, Ir51 2.64", "H66": "Br65 1.44"}, "bader_charges_e": {"Ir51": -0.01, "Ir52": -0.12, "Ir62": -0.08, "Ir63": -0.09, "Br65": -0.02, "H66": 0.17}, "work_function_eV": 4.95, "dipole_e_Å": 0.4}, {"state": "the surface after the step", "is": "a minimum", "bonded_neighbours_Å": {"Ir51": "9 Ir at 2.68 to 2.71", "Ir52": "9 Ir at 2.68 to 2.71", "Ir62": "9 Ir at 2.68 to 2.71", "Ir63": "9 Ir at 2.68 to 2.71"}, "bader_charges_e": {"Ir51": -0.07, "Ir52": -0.07, "Ir62": -0.07, "Ir63": -0.07}, "work_function_eV": 5.63, "dipole_e_Å": 0.01}, {"state": "the leaving gas", "is": "a molecule of HBr", "lengths_Å": {"H66–Br65": 1.42}, "stiff_vibrations_per_cm": [2637], "bonded_neighbours_Å": {"Br65": "H66 1.42", "H66": "Br65 1.42"}, "bader_charges_e": {"Br65": -0.13, "H66": 0.13}, "homo_lumo_gap_eV": {"r²SCAN+rVV10": 6.8}}]}, "structures": {"about": "Positions in Å of the reacting groups and the atoms that hold them, with the vacuum along +z. The slab is periodic in its plane, so two bonded atoms may be printed a cell apart. The minima and saddles are r²SCAN+rVV10's.", "the path's start": "Ir50 4.09 -0.79 12.60; Ir51 2.72 1.58 12.60; Ir52 1.35 3.92 12.65; Ir62 1.34 -0.80 12.60; Ir63 -0.04 1.57 12.56; Br65 2.69 0.01 14.68; H66 1.36 3.90 14.24", "the saddle": "Ir50 4.08 -0.80 12.57; Ir51 2.72 1.56 12.63; Ir52 1.35 3.93 12.57; Ir62 1.35 -0.80 12.56; Ir63 -0.02 1.56 12.56; Br65 2.55 1.79 15.27; H66 1.78 2.99 14.93", "the path's end": "Ir50 4.08 -0.80 12.57; Ir51 2.71 1.57 12.63; Ir52 1.35 3.93 12.56; Ir62 1.34 -0.80 12.56; Ir63 -0.02 1.56 12.56; Br65 2.72 1.54 15.27; H66 1.89 2.69 15.46"}, "run_times": ["search for the lowest product with the learned potential PET-MAD and D3(BJ), 2 runs (66 atoms): 72 to 182 s each on 16 vCPUs (AMD EPYC).", "first guesses at the step's saddles with the learned potential PET-MAD and D3(BJ), 2 runs (66 atoms): 139 to 186 s each on 16 vCPUs (AMD EPYC).", "relaxations with a learned potential, and not DFT, 2 runs (64 to 66 atoms): 5 to 22 s each on one shared H100.", "checks of the proposed structures with the learned potential PET-MAD and D3(BJ), 3 runs (66 atoms): 17 to 89 s each on 8 vCPUs (AMD EPYC, Intel Xeon).", "r²SCAN+rVV10 relaxation in our DFT code, with the learned potential PET-MAD choosing the steps, 9 runs (64 to 66 atoms): 104 to 268 s each on 16 vCPUs (AMD EPYC, Intel Xeon, Intel Xeon 6975P-C).", "r²SCAN+rVV10 single point in our DFT code, with a search for lower electronic states, 12 runs (64 to 66 atoms): 474 to 1,491 s each on 16 vCPUs (AMD EPYC, Intel Xeon).", "r²SCAN+rVV10 relaxation of a molecule in our DFT code, with the learned potential PET-MAD choosing the steps, 2 runs (2 atoms): 14 to 112 s each on 8 vCPUs (AMD EPYC, Intel Xeon).", "r²SCAN+rVV10 single point of a molecule in our DFT code, with a search for lower electronic states, 2 runs (2 atoms): 44 to 54 s each on 8 vCPUs (Intel Xeon).", "search for the step's paths with the learned potential PET-MAD and D3(BJ) (66 atoms): 668 s on 16 vCPUs (AMD EPYC).", "searches for saddles and their ends with a learned potential, and not DFT, 3 runs (66 atoms): 2 to 179 s each on one shared H100.", "turning groups about their bonds, with no energies: 2 s on 4 vCPUs (AMD EPYC).", "r²SCAN+rVV10 search for saddles and their ends in our DFT code, with the learned potential PET-MAD choosing the steps (66 atoms): 3,813 s on 16 vCPUs (AMD EPYC).", "rev-vdW-DF2 single point of a molecule in our DFT code, with a search for lower electronic states (2 atoms): 41 s on 8 vCPUs (Intel Xeon).", "RPBE single point of a molecule in our DFT code, with a search for lower electronic states (2 atoms): 6 s on 8 vCPUs (AMD EPYC).", "rev-vdW-DF2 single point in our DFT code, with a search for lower electronic states (66 atoms): 1,023 s on 16 vCPUs (Intel Xeon).", "RPBE single point in our DFT code, with a search for lower electronic states (66 atoms): 288 s on 16 vCPUs (AMD EPYC).", "rev-vdW-DF2 single points on 3 structures in our DFT code, with a search for lower electronic states (66 atoms): 1,234 s on 16 vCPUs (Intel Xeon).", "RPBE single points on 3 structures in our DFT code, with a search for lower electronic states (66 atoms): 2,397 s on 16 vCPUs (Intel Xeon).", "r²SCAN+rVV10 force constants by finite differences in our DFT code, 4 runs (64 to 66 atoms): 1,189 to 2,675 s each on 16 vCPUs (AMD EPYC, Intel Xeon).", "r²SCAN+rVV10 force constants by finite differences in our DFT code (2 atoms): 24 s on 8 vCPUs (AMD EPYC)."]}